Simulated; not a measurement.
{"fragment": "Al(C2H5)(acac)", "formula": "AlC7H12O2", "abbreviations": {"acac": "acetylacetonate, C5H7O2"}, "face": "RuAl(100)", "about": "Part of a network of reactions for the thermal atomic layer deposition of RuAl on itself. The slab was cut from the crystal at rev-vdW-DF2's lattice (a = 2.993 Å), and is 8.8 Å thick, with its lowest 57% of atoms held and Al outermost. In rev-vdW-DF2 it had the lowest surface energy of 8 endings of 5 low-index faces that aren't polar, each in its smallest cell, at chemical potentials midway between those of the film's equilibria with its two neighbouring solids. In rev-vdW-DF2's tests of this slab with Cl, CO and an adatom, a finer k-mesh than the energies' moved an energy of adsorption by up to 0.02 eV (0.9%), a wider cell (where the site was the same) by 0.02 eV (0.9%), and more held layers by 0.02 eV (1.2%), where the percentages are of those energies' mean size.", "method": "Plane-wave PAW DFT. rev-vdW-DF2 made the structures and vibrations, from starts that learned potentials proposed, and r²SCAN+rVV10, optB88-vdW and RPBE are single points on those structures. optB88-vdW is close kin to rev-vdW-DF2, so their agreement shows little, and RPBE has no dispersion, so it binds large fragments too weakly. A star marks what is adsorbed. Each fragment is alone in its cell on a clean face, where a film that grows is crowded and rough. Energies are electronic, with no zero-point energy unless they say so. The slab is Al72Ru54, with its lowest 72 atoms held, in a cell of 1.61 nm² by 27.5 Å, with a dipole correction. Its k-mesh is 2×2 shifted for structures and 3×3 for energies, which are extrapolated from a Gaussian smearing of 0.2 eV. Each energy had a search for lower electronic states. rev-vdW-DF2's also tested for a magnet, and the other methods have spin only where it found one. Free molecules and solids were relaxed in rev-vdW-DF2 too, in cells and meshes of their own, and each method has one cutoff for them and the slab. Atoms count as bonded within 1.22 times the sum of their covalent radii plus 0.1 Å, and hollows of different stacking aren't told apart. Wavenumbers are with the slab held still, so by the reduced mass the stretch of a bond to one of its atoms is too low, by up to about half where that atom is much the lighter.", "search": "The learned potential PET-MAD relaxed 112 starts, which were made by docking it at random sites. It then tried 96 changes to the lowest. Another learned potential relaxed 144 more starts. DFT relaxed 4 of the proposed structures.", "known_errors": ["Against 9 binding energies of H, O and small molecules on Ru, Rh and Ir, derived from measurements, the mean absolute error was 0.33 eV (29% of the mean size) in rev-vdW-DF2, 0.49 (43%) in r²SCAN+rVV10, 0.33 (29%) in optB88-vdW and 0.29 (25%) in RPBE. In rev-vdW-DF2, all of them were too strong. RPBE's error is mostly that of NH₃ and two alkanes, which it binds too weakly or not at all. In rev-vdW-DF2, 7 differences between them of over 0.2 eV (0.61 on average) were 25% off, and 100% had the right sign. So rev-vdW-DF2 missed our pass mark (0.2 eV and 25%, with differences under 50% off and 85% right in sign). Trends between faces are barely tested. No measured case had a halogen, a precursor or a large ligand, or was on Mo or a compound.", "In all 26 whole reactions that were checked against tabulated enthalpies (of metal halides, carbonyls and RuO₄), all four methods put the way from the gaseous precursor to the film too far uphill, by a mean 1.6 to 1.9 eV a molecule (47% to 57% of the mean size). Their spread doesn't show this error, and how it's shared among the steps is unknown.", "A random 75 early fragments were searched again, about three times as hard and from another seed. In rev-vdW-DF2 that found a state over 0.1 eV lower (3% of a mean formation energy) in 6 of them, by at most 0.8 eV. The larger ones among them had had about 50 to 65 starts on PET-MAD, where later ones have 112."], "first_starts_that_became_something_else_on_PET-MAD": {"Al(cyclo[C(CH3)(O)C(CH3)(O)CH])(C2H5)*": 4}, "formation_energy_eV": {"reaction": "Al(solid) + 7 CH4(g) + 2 H2O(g) → Al(C2H5)(acac)* + 10 H2(g)", "rev-vdW-DF2": 2.65, "r²SCAN+rVV10": 3.39, "optB88-vdW": 2.18, "RPBE": 5.47, "range": "3.29 eV, 96% of their mean size (1.21 eV without RPBE)", "signs": "agree"}, "in_rev-vdW-DF2": {"bonded": "Al to 3 Al and 1 Ru; C to 1 Al; O to 1 Al (×2)", "bonds_to_the_slab_Å": {"Al1–Al(s)": [2.61, 2.68, 3.11], "Al1–Ru(s)": [2.71], "C13–Al(s)": [2.2], "O14–Al(s)": [1.86], "O22–Al(s)": [1.91]}, "own_bonds_Å": {"Al1–C2": 1.98, "C2–C5": 1.54, "C9–C13": 1.52, "Al1–O14": 1.87, "C13–O14": 1.49, "C13–C15": 1.47, "C15–C17": 1.36, "C17–C18": 1.5, "Al1–O22": 1.88, "C17–O22": 1.4}, "bader_charge_e": -1.18, "bader_charges_e": {"Al1": 2.17, "C2": -0.65, "C5": 0.02, "C9": 0.04, "C13": -0.08, "O14": -1.43, "C15": -0.07, "C17": 0.37, "C18": 0.04, "O22": -1.45}, "work_function_eV": {"clean": 3.39, "with_it": 3.41}, "d_band_centre_of_the_bonded_atoms_when_clean_eV": -1.23, "largest_move_of_a_slab_atom_Å": 0.41, "poses_and_their_eV_above_it_on_the_structures_mesh": [["Al to 3 Al and 1 Ru; C to 1 Al; O to 1 Al (×2)", 0.0], ["Al to 3 Al and 1 Ru; O to 1 Al (×2); C to 1 Al", 0.03], ["C to 1 Al (×2); O to 1 Al (×2)", 0.24]], "structure_Å": "Al1 0.00 0.00 1.83; C2 -0.88 0.83 3.39; H3 -0.49 0.32 4.29; H4 -1.96 0.64 3.39; C5 -0.61 2.34 3.49; H6 -1.06 2.80 4.39; H7 -1.05 2.89 2.63; H8 0.47 2.57 3.51; C9 0.71 -3.83 3.11; H10 1.51 -4.54 3.37; H11 -0.12 -4.40 2.66; H12 0.34 -3.37 4.05; C13 1.22 -2.78 2.13; O14 0.07 -1.86 1.86; C15 2.39 -2.06 2.64; H16 3.12 -2.68 3.16; C17 2.70 -0.73 2.58; C18 3.88 -0.10 3.26; H19 4.43 0.55 2.57; H20 3.53 0.54 4.09; H21 4.56 -0.86 3.66; O22 1.86 0.21 1.99; Ru(s) -0.27 0.41 -0.83; Al(s) -0.30 -1.88 0.04; Al(s) 2.00 0.45 0.10; Al(s) -2.51 0.43 0.05; Al(s) 1.77 -3.68 0.20"}, "run_times": ["a search for a fragment's poses with the learned potential PET-MAD (148 atoms): 1,255 s on 16 vCPUs (Intel Xeon).", "relaxations with a learned potential, and not DFT (148 atoms): 41 s on one shared H100.", "rev-vdW-DF2 relaxation of a slab, 5 runs (126 to 148 atoms): 84 to 661 s each on 16 vCPUs (AMD EPYC, Intel Xeon).", "rev-vdW-DF2 single point on a slab, with a search for lower electronic states, 3 runs (126 to 148 atoms): 52 to 442 s each on 16 vCPUs (AMD EPYC).", "r²SCAN+rVV10 single point on a slab, with a search for lower electronic states, 2 runs (126 to 148 atoms): 319 to 325 s each on 16 vCPUs (AMD EPYC).", "optB88-vdW single point on a slab, with a search for lower electronic states, 2 runs (126 to 148 atoms): 91 to 124 s each on 16 vCPUs (AMD EPYC).", "RPBE single point on a slab, with a search for lower electronic states, 2 runs (126 to 148 atoms): 63 to 147 s each on 16 vCPUs (AMD EPYC, Intel Xeon).", "rev-vdW-DF2 force constants of an adsorbate by finite differences in the DFT code, 4 runs (148 atoms): 1,120 to 1,543 s each on 16 vCPUs (AMD EPYC)."]}